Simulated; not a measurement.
{"formula": "Rb5IO6", "space_group": "C2/m", "property": "band gap", "method": {"name": "HSE06, without phonons or spin–orbit coupling, but for the values that name the coupling", "program": "dft", "known_error": "In our tests on 150 semiconductors to which it gave 1 to 4 eV, HSE06 missed the measured gap by 0.3 eV on average, and was up to about 1 eV too narrow in ionic ones."}, "notes": ["The change that spin–orbit coupling makes to the gap is from HSE06 made self-consistent with it.", "Coordinates of k are in the reciprocal axes of the conventional cell."], "values": {"band_gap_eV": 3.19, "gap_type": "indirect, but nearly direct", "valence_top_at": "zone-boundary point k = (0, 0, 0.5)", "conduction_bottom_at": "Γ", "least_direct_gap_eV": 3.21, "least_direct_gap_at": "Γ", "band_gap_with_spin_orbit_eV": 3.2, "least_direct_gap_with_spin_orbit_eV": 3.21}, "structure": {"cell": {"a": 6.769, "b": 11.513, "c": 6.485, "beta": 110.78}, "sites": [["Rb", "2a", 0, 0, 0], ["Rb", "4g", 0, 0.3312, 0], ["Rb", "4h", 0, 0.1657, 0.5], ["I", "2d", 0, 0.5, 0.5], ["O", "4i", 0.3317, 0, 0.6826], ["O", "8j", 0.1774, 0.3824, 0.683]], "relaxed_in": "r²SCAN", "starting_structure": "a calculated one from the Alexandria database"}, "ground_state": {"method": "r²SCAN", "program": "dft", "energy_above_hull_meV_per_atom": 0, "band_gap_eV": 2.16, "band_gap_with_spin_orbit_eV": 2.16, "magnetic_order": "none"}, "run_times": {"this_property": ["HSE06 single point with band energies, 2 runs (12 atoms): 12 s (3×3×3 k-mesh, bands at 1 k-point) and 16 s (36 k-points, bands at 3 k-points) on 16 vCPUs (AMD EPYC).", "HSE06+SOC single point with band energies (12 atoms, 3×3×3 k-mesh, bands at 1 k-point): 59 s on 16 vCPUs (AMD EPYC).", "Together these used 23 vCPU-minutes."]}}